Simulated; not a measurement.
{"formula": "Sc2MgIr4In", "space_group": "P4/mmm", "property": "electric field gradients and quadrupole couplings", "method": {"name": "r²SCAN", "program": "dft", "known_error": "These runs use's own PAW data, which differ from the ground state's."}, "notes": ["The gradients are for atoms at rest. Vzz is the tensor's principal value of largest size. A coupling is the size of eQVzz/h, for the isotope's tabulated quadrupole moment Q (Stone, IAEA, INDC(NDS)-0833, 2021). A site's number counts its element's sites in the structure's order.", "Spin–orbit coupling is left out, which can move the gradients at and beside Ir and In. In our tests it moved some heavy elements' by next to nothing, and Bi's in Bi₂Se₃ by over half."], "caution": "Some of these results are doubtful; see the notes after them.", "structure": {"cell": {"a": 4.501, "c": 6.36}, "sites": [["Sc", "1a", 0, 0, 0], ["Sc", "1d", 0.5, 0.5, 0.5], ["Mg", "1b", 0, 0, 0.5], ["Ir", "4i", 0, 0.5, 0.2551], ["In", "1c", 0.5, 0.5, 0]], "relaxed_in": "r²SCAN", "starting_structure": "a calculated one from the Open Quantum Materials Database"}, "values": {"sites": {"Sc1": {"Vzz_1e21_V_per_m2": -0.56, "asymmetry": 0.0, "isotope": "45Sc", "quadrupole_coupling_size_MHz": 2.95, "highest_NQR_line_MHz": 0.633}, "Sc2": {"Vzz_1e21_V_per_m2": 0.74, "asymmetry": 0.0, "isotope": "45Sc", "quadrupole_coupling_size_MHz": 3.95, "highest_NQR_line_MHz": 0.846}, "Mg": {"Vzz_1e21_V_per_m2": 0.03}, "Ir": {"Vzz_1e21_V_per_m2": 1.77, "asymmetry": 0.35, "Vzz_axis": "at right angles to c", "isotope": "191Ir", "quadrupole_coupling_size_MHz": 34.9, "highest_NQR_line_MHz": 17.8}, "In": {"Vzz_1e21_V_per_m2": 0.68, "asymmetry": 0.0, "isotope": "115In", "quadrupole_coupling_size_MHz": 12.8, "highest_NQR_line_MHz": 2.13}}}, "ground_state": {"method": "r²SCAN", "program": "dft", "energy_above_hull_meV_per_atom": 1, "magnetic_order": "none"}, "notes_on_the_results": {"notes": ["By Löwdin's projections in the DFT code, Ir's d orbitals hold 8.25 electrons, and dxy + dx²−y² − (dxz + dyz)/2 − dz² is −0.04, with z along the axis of Vzz. These counts move charge from anions to cations, so they compare only between sites with like neighbours, and to about 0.03 electron. A positive imbalance makes Vzz more positive, but uneven p orbitals, which aren't counted, often outweigh it.", "The gradient at Ir is less sure than the known error says.", "At Sc1, Sc2, Mg and In, a coarser mesh of k-points may change the gradient by up to a quarter, or by 0.04 × 10²¹ V/m² where it is small.", "At Mg the asymmetry comes out as 0.00, and 25Mg's coupling and highest NQR line as 0.163 and 0.049 MHz. Only Vzz is given as a value, and it shows only that the gradient is near zero, since in a metal so small a one may be mostly the k-mesh's noise."]}, "run_times": {"this_property": ["r²SCAN single point with electric field gradients (8 atoms, 2,916 k-points): 33 s on 4 vCPUs (Intel Xeon).", "r²SCAN single point with electric field gradients on a coarser k-mesh as a check (8 atoms, 1,372 k-points): 96 s on 4 vCPUs (Intel Xeon).", "r²SCAN single point (8 atoms, 640 k-points): 14 s on 4 vCPUs (AMD EPYC).", "Together these used 9.5 vCPU-minutes."]}}